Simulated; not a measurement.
{"formula": "WMoS4", "space_group": "P-6m2", "property": "phonon spectrum", "method": {"name": "harmonic phonons by finite displacements in r²SCAN+rVV10", "program": "The DFT code for the forces and phonopy 4.13 for the interpolation, with our own scripts for the force constants and sums", "known_error": "In our tests of r²SCAN on insulators without moments, the highest optical frequency at Γ, without any longitudinal shift, was typically 1.3% from the measured one (91 crystals) and the entropy at 298 K 1.2% (62), with nine in ten within about 6 and 4%, but one soft polar mode was 30% too low."}, "notes": ["The force constants are from frozen waves at 8 distinct wavevectors, on a superlattice that is at least 12 Å across.", "The LO–TO splitting is from Born charges and ε∞ found by perturbation theory with r²SCAN.", "The optical frequencies at Γ are without the shift of the longitudinal modes.", "The sums over the modes are given whether or not the crystal survives to each temperature, and leave out anharmonicity and thermal expansion.", "An instability between the calculated wavevectors could be missed, as could a weak one to a uniform strain.", "The Debye temperature is that of a Debye spectrum with the same mean frequency, and can lie far from the usual one, which rests on the sound waves.", "The dispersion's lines are in the reciprocal axes of the conventional cell, and run from Γ up to the wave that doubles the primitive cell. A point with * is interpolated, which is least sure for the lowest branches, and can make a real mode imaginary. At ζ = 0 the longitudinal modes have their shift for that direction.", "The values leave out spin–orbit coupling."], "caution": "Some of these results are doubtful; see the notes after them.", "values": {"has_imaginary_modes": false, "highest_frequency_cm-1": 473, "optical_frequencies_at_gamma_cm-1": [28, 28, 49, 286, 286, 297, 297, 356, 356, 384, 384, 412, 424, 440, 472], "highest_longitudinal_frequency_at_gamma_cm-1": 473, "frequencies_at_zone_boundary_cm-1": {"A": [17, 17, 22, 22, 31, 38, 286, 286, 297, 297, 356, 356, 384, 384, 413, 423, 440, 473], "M": [133, 147, 160, 177, 180, 237, 309, 325, 335, 343, 350, 362, 366, 375, 376, 389, 410, 411], "L": [133, 147, 160, 177, 180, 237, 309, 325, 336, 343, 348, 363, 366, 375, 376, 389, 410, 410]}, "dispersion_cm-1": {"(ζ, 0, 0)": {"ζ = 0": [0, 0, 0, 28, 28, 49, 286, 286, 297, 297, 356, 356, 384, 385, 412, 424, 440, 472], "ζ = 1/8*": [35, 53, 55, 67, 85, 102, 290, 301, 302, 311, 354, 356, 377, 383, 413, 422, 427, 459], "ζ = 1/4": [83, 98, 99, 116, 144, 182, 298, 312, 328, 339, 350, 359, 363, 377, 397, 412, 418, 426], "ζ = 3/8*": [125, 128, 149, 154, 171, 226, 306, 321, 340, 345, 357, 358, 369, 370, 372, 395, 410, 414], "ζ = 1/2": [133, 147, 160, 177, 180, 237, 309, 325, 335, 343, 350, 362, 366, 375, 376, 389, 410, 411]}, "(ζ, ζ, 0)": {"ζ = 0": [0, 0, 0, 28, 28, 49, 286, 286, 297, 297, 356, 356, 384, 385, 412, 424, 440, 472], "ζ = 1/6*": [97, 115, 119, 143, 150, 191, 305, 319, 333, 346, 351, 356, 359, 379, 386, 409, 413, 415], "ζ = 1/4": [140, 149, 170, 171, 189, 220, 323, 337, 339, 350, 352, 354, 364, 366, 377, 381, 401, 404], "ζ = 1/3*": [147, 154, 186, 189, 190, 241, 323, 338, 342, 345, 357, 357, 362, 363, 370, 380, 397, 397], "ζ = 1/2": [133, 147, 160, 177, 180, 237, 309, 325, 335, 343, 350, 362, 366, 375, 376, 389, 410, 411]}, "(0, 0, ζ)": {"ζ = 0": [0, 0, 0, 28, 28, 49, 286, 286, 297, 297, 356, 356, 384, 384, 412, 424, 440, 473], "ζ = 1/8*": [5, 5, 9, 28, 28, 48, 286, 286, 297, 297, 356, 356, 384, 384, 412, 424, 440, 473], "ζ = 1/4*": [10, 10, 18, 26, 26, 46, 286, 286, 297, 297, 356, 356, 384, 384, 412, 424, 440, 473], "ζ = 3/8*": [15, 15, 24, 24, 26, 41, 286, 286, 297, 297, 356, 356, 384, 384, 413, 424, 440, 473], "ζ = 1/2": [17, 17, 22, 22, 31, 38, 286, 286, 297, 297, 356, 356, 384, 384, 413, 423, 440, 473]}}, "density_of_states": {"bin_width_cm-1": 25, "percent_of_modes": [0, 1, 2, 3, 4, 8, 7, 5, 2, 2, 0, 2, 8, 13, 21, 9, 12, 1, 1]}, "mean_frequency_cm-1": 291, "mean_frequency_by_element_cm-1": {"W": 177, "Mo": 247, "S": 330}, "debye_temperature_of_the_mean_frequency_K": 557, "widest_gap_cm-1": 45, "branch_groups": [{"branches": 6, "range_cm-1": [0, 241], "kinetic_energy_percent": {"W": 40, "Mo": 32, "S": 28}}, {"branches": 12, "range_cm-1": [286, 473], "kinetic_energy_percent": {"S": 86}}], "zero_point_energy_meV_per_atom": 54.0, "vibrational_free_energy_meV_per_atom": {"50 K": 54, "100 K": 52, "200 K": 43, "298 K": 25, "600 K": -70, "1000 K": -252}, "vibrational_entropy_J_per_K_mol_atoms": {"50 K": 1.3, "100 K": 4.9, "200 K": 13.8, "298 K": 21.5, "600 K": 37.3, "1000 K": 49.7}, "isochoric_heat_capacity_J_per_K_mol_atoms": {"50 K": 2.8, "100 K": 8.4, "200 K": 17.2, "298 K": 20.9, "600 K": 23.8, "1000 K": 24.5}, "isochoric_specific_heat_at_298_K_J_per_g_K": 0.307, "mean_on_site_force_constant_N_per_m": {"W": 447, "Mo": 423, "S": 219}, "rms_displacement_along_one_axis_at_298_K_Å": {"W": 0.062, "Mo": 0.064, "S": 0.074}, "rms_displacement_along_one_axis_at_0_K_Å": {"W": 0.027, "Mo": 0.031, "S": 0.044}, "rms_displacement_by_axis_at_298_K_Å": {"W": {"c": 0.074, "perpendicular to c": 0.055}, "Mo": {"c": 0.076, "perpendicular to c": 0.057}, "S": {"c": 0.079, "perpendicular to c": 0.071}}}, "structure": {"cell": {"a": 3.171, "c": 12.464}, "sites": [["W", "1a", 0, 0, 0], ["Mo", "1d", "1/3", "2/3", 0.5], ["S", "2g", 0, 0, 0.3751], ["S", "2h", "1/3", "2/3", 0.1253]], "relaxed_in": "r²SCAN+rVV10", "starting_structure": "a calculated one from the Alexandria database"}, "ground_state": {"method": "r²SCAN+rVV10", "program": "dft", "energy_above_hull_meV_per_atom": 0, "magnetic_order": "none"}, "notes_on_the_results": {"notes": ["The zone's boundary is listed only where a wave doubles the cell. The softest mode there has 74% of its kinetic energy on W and 26% on S, and moves the atoms mostly perpendicular to c.", "The displacements are rough, since they rest on long waves that slide layers, chains or molecules past one another.", "The remaining notes are on the crystal's structure and ground state.", "The crystal's relaxation began in space group P3m1 with 6 atoms in the primitive cell, and ended within 0.03 Å of the higher symmetry of space group P-6m2.", "At its size, the gap in r²SCAN+rVV10 is typically 20 to 40% too narrow, by our tests, and can be under half the real one."]}, "run_times": {"this_property": ["r²SCAN+rVV10 single point (6 atoms, 768 k-points): 13 s on 4 vCPUs (AMD EPYC).", "r²SCAN+rVV10 single point, 45 runs: from 11 s (6 atoms, 768 k-points) to 59 s (24 atoms, 192 k-points) on 16 vCPUs (AMD EPYC), summing to 26 min.", "r²SCAN DFPT permittivity and Born charges with their ground state (6 atoms, 225 k-points, 4,704-point non-uniform k-mesh for the field's response in a reduced basis): 8.3 min on 16 vCPUs (AMD EPYC).", "phonopy, phonon spectrum and thermal properties from given force constants (6 atoms): 2 s on 4 vCPUs (AMD EPYC).", "phonopy, phonon density of states from given force constants (6 atoms): 1 s on 4 vCPUs (AMD EPYC).", "phonopy, phonon dispersion from given force constants (6 atoms): 1 s on 4 vCPUs (AMD EPYC).", "Together these used 9.1 vCPU-hours."]}}